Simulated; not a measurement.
{"title": "Selective deposition: binding and first reactions of TiBr₄ [titanium tetrabromide] on amorphous Si₃N₄ with 4.3 NH₂ and 4.3 NH per nm²", "notation": "A star marks what is bound to the surface.", "series": [{"series": "Selective deposition: TiBr₄ [titanium tetrabromide] on each surface", "what_changes": "the surface"}, {"series": "Selective deposition: each precursor on amorphous Si₃N₄ with 4.3 NH₂ and 4.3 NH per nm²", "what_changes": "the precursor"}], "method": {"slab": "The slab was cut from a glass that learned NEP potentials quenched from the melt, and that r²SCAN+rVV10 relaxed to zero stress. Its lower part is held, and the cut bonds there are capped with H. The learned PET-MAD-S 1.6 annealed both the glass and the slab's top, and r²SCAN+rVV10 then chose among several forms. For this record DFT relaxed all but the 39 held atoms of the slab's 105 (Si₃₁N₄₆H₂₈), in a periodic cell of 10.73 by 10.87 Å at 87° (1.16 nm²) that is 27.5 Å high.", "dft": "Plane-wave PAW DFT, with a cutoff of 510 eV (around which the plane waves fade out), the Γ point alone, Gaussian smearing of 0.01 eV and a dipole correction. Each gas is one molecule in a box, at the same cutoff. Structures were converged on r²SCAN+rVV10's own forces, to 0.03 eV/Å unless a doubt says otherwise, by our optimiser, in which a learned potential only chooses the next point. Each energy is then a single point with a search for lower electronic states, magnetic ones included. The values in HSE06-D3(BJ), optB88-vdW, rev-vdW-DF2 and ωB97M-V are such single points on r²SCAN+rVV10's structures, and not those methods' own minima or saddles.", "search_for_poses": "Poses of the whole molecule were proposed by the learned potential PET-MAD-S 1.6.0 and another learned potential, from 208 starts and by brief heating. DFT relaxed 7 of the lowest. The bound state is the lowest that stayed whole, of those and of the reactions' own starts, and a lower one may exist.", "search_for_reactions": "The sorts of reaction were chosen by rule, from the molecule's groups and the face's sites. Each was searched with the potential PET-MAD (PET-MAD-S 1.6, learned from r²SCAN without spin), with D3(BJ) added, from many docked starts at a few sites of each kind and from the lowest poses, by climbing from half-made bonds and by driving them. A second search with a learned potential proposed further paths. DFT followed the likeliest paths of the likeliest sorts, going by their tops and by how firmly their products are held. A product is its own path's, and a lower one may lie at another site. A saddle has a negative curvature in DFT, and was followed down on both sides. No barrier was searched for between the gas, the bound state and a path's own start, unless its outcome or doubts say so. A lower path, or another reaction altogether, may exist.", "warnings": "The optimiser's points go through the program's interface for dynamics, which can warn of a trajectory's energy whenever the search jumps to an unrelated structure. A real change of electronic state at a given structure shows against its single point, and is then listed as a doubt.", "states": "All of these are r²SCAN+rVV10's, unless a key names another method. An atom's number is its place in the cell, and a bonded neighbour is any atom within about 1.3 times the sum of the covalent radii, which at a saddle can be a mere contact. Energies count from the surface before the step, with any arriving gas far away. An imaginary wavenumber is from DFT's curvature along a direction that the optimiser's model gave, so its size is a lower limit. A slab's gap and edges are those of the whole thin slab at its k-points, surface states and underside included, so they aren't the material's own. Where a molecule has no bound empty level, its LUMO is a state of its box. The dipole is the whole cell's, and is positive where its positive end is on top. Positions are those of the molecule and the atoms that hold it, with the vacuum along +z."}, "known_errors": ["This method's transition states missed our check against measurements: r²SCAN+rVV10 put 18 of 19, mostly of small molecules on silicon and metals, lower against the gas than experiments do, and was off by 0.38 eV on average (76% of their mean size, or 3.7 decades in a rate at 250 °C), and rev-vdW-DF2 by 0.30 eV (59%). A second check judged r²SCAN+rVV10's mean errors by pass marks that we fixed beforehand. Its measurements are mostly of small molecules, and its desorptions mostly of weakly bound ones, near 200 K. The 55 free-energy barriers to desorption from metals were 22% off, mostly too high, which passes, but is no better than guessing one value for all (rev-vdW-DF2 was 30% off, mostly too low, and misses). Without Au and Ag r²SCAN+rVV10's error is 32%, which would miss. The 31 on bare oxides and graphite were 18% off, which passes (rev-vdW-DF2 was 29% off, and misses). The 20 prefactors of desorption were 1.5 decades off, mostly too high, which only just passes, but is no better than guessing one value for all. The 16 free-energy barriers to a first reaction on metals were 26% off, mostly too low, which misses (rev-vdW-DF2 was 26% off, mostly too low, and misses). The 14 free-energy barriers to a layer's decomposition on metals were 51% off, mostly too high, which misses, and is no better than guessing one value for all (rev-vdW-DF2 was 50% off, and misses). The worst was four times too high, in a perfect layer that left its fragments no free site, and 3 more layers gave no value. The 10 chances that a precursor reacts at a collision were 4.2 decades off, too high in 8, which misses, and is no better than guessing one value for all (rev-vdW-DF2 was 4.0 decades off, too high in 8, and misses). About half of those references are our estimates from the dose that saturates a face, whereas the calculation is for its best site. The 12 chances that H₂ or CH₄ reacts at a collision with a metal were 1.6 decades off, too high in 12, which passes (rev-vdW-DF2 was 1.0 decades off, too high in 10, and passes). The 43 full layers' densities were 27% off, which misses. On metals the outcome was right for 42 of 43 molecules that react on heating, and 18 of 27 that leave whole, which misses. Another 5 of its slowest cases hadn't ended. No rate was checked for a precursor of Mo, Ru or Hf, on a native oxide, or for any precursor on a layer.", "In r²SCAN+rVV10, 39 bound states moved by 0.02 eV on average (1% of the binding), and by 0.2 eV at most. The tops of 34 fastest reactions moved by 0.11 eV (11% of the barrier): four were lower by 0.1 to 0.5 eV, and three were higher, the worst by 0.8 and 1.2 eV. Once a slower reaction's top fell by 0.5 eV, which made it the fastest. Both searches share their potentials and their rules for sites, so they can miss the same path.", "Outside the rates, energies are electronic ones, extrapolated to no smearing, with no zero-point, thermal or entropy terms and no spin–orbit coupling. They hold for this slab and coverage, and the slab's size wasn't varied for this case.", "The face is one ideal slab, without steps, defects or impurities other than any that its description names, and it carries one such molecule in each cell.", "These are calculated steps on ideal slabs, and no forecast of whether or where a film grows, even where the methods agree. A rule that we built on such steps called 22 of 50 published cases of selective deposition rightly (44%), where always saying “no selectivity” gets 25.", "The Si₃N₄ slab isn't in its lowest form. The values here count from the slab as it was prepared, unless they say otherwise."], "doubts": ["This is one patch of 1.2 nm² of one glass, whose sites differ from each other and from other patches'. Its top has tetrahedra that share an edge, which may be unusually reactive.", "Some of these results are doubtful; see the notes after them."], "binding": {"value": {"quantity": "adsorption energy, which is negative where it binds. With its sign turned it's the barrier to desorption, if none lies in the way of adsorption", "eV": {"r²SCAN+rVV10": -1.78, "HSE06-D3(BJ)": -2.26, "optB88-vdW": -1.75, "rev-vdW-DF2": -1.56, "ωB97M-V": -1.95}, "agreement": "The slab's 5 methods with dispersion agree on the sign, and span 0.70 eV, or 39% of r²SCAN+rVV10's value."}, "relaxed_poses_above_the_lowest_in_r²SCAN+rVV10_eV": "0.00, 0.43, 0.54, 0.54, 0.63, 0.65, 0.70. These are the relaxations' own energies, before any search for a lower magnetic state.", "held_by": "1 bond between its Ti and the face's N and 3 hydrogen bonds between its Br and the face's H", "shortest_distances_Å": {"its Ti to the face's N": 1.83, "its Br to the face's H": 2.37}, "its_most_stretched_bond": "Ti–Br, by 11%", "states": {"the surface alone": {"bonded_neighbours_Å": {"Si69": "N50 1.73, N70 1.74, N72 1.74, N57 1.78, Si59 2.41", "N72": "H90 1.01, Si69 1.74, Si59 1.75"}, "bader_charges_e": {"Si69": 3.18, "N72": -1.96}, "gap_eV": {"r²SCAN+rVV10": 3.77, "HSE06-D3(BJ)": 4.4}, "band_edges_from_the_vacuum_eV": {"r²SCAN+rVV10": {"highest_filled": -4.53, "lowest_empty": -0.76}, "HSE06-D3(BJ)": {"highest_filled": -5.15, "lowest_empty": -0.75}}, "dipole_e_Å": 0.48}, "the free molecule": {"bonded_neighbours_Å": {"Ti106": "Br108 2.32, Br109 2.32, Br110 2.32, Br107 2.32", "Br107": "Ti106 2.32"}, "bader_charges_e": {"Ti106": 1.87, "Br107": -0.47}, "homo_lumo_gap_eV": {"r²SCAN+rVV10": 3.4, "HSE06-D3(BJ)": 4.3}}, "the bound molecule": {"bonded_neighbours_Å": {"Si69": "N70 1.73, N50 1.74, N72 1.76, N57 1.77, Si59 2.42", "N72": "Si69 1.76, Si59 1.77, Ti106 1.83", "Ti106": "N72 1.83, Br109 2.42, Br107 2.47, Br110 2.54, Br108 2.57", "Br107": "Ti106 2.47"}, "bader_charges_e": {"Si69": 3.18, "N72": -1.99, "Ti106": 1.99, "Br107": -0.61, "sum over the atoms from the gas": -0.46}, "gap_eV": {"r²SCAN+rVV10": 2.14, "HSE06-D3(BJ)": 3.27}, "dipole_e_Å": -0.85}}, "vibrations": {"method": "r²SCAN+rVV10, harmonic, with imaginary wavenumbers written as negative", "moving_atoms": "H3Br4N2Ti", "zero_point_energy_less_the_reactants_eV": 0.07, "wavenumbers_per_cm": [3282, 3226, 3172, 1629, 1609, 1415, 958, 872, 783, 608, 542, 392, 346, 341, 326, 244, 229, 205, 175, 137, 120, 112, 110, 74, 71, 57, 50, 40, 32, 27]}, "positions_Å": "N50 0.97 9.67 11.59; N57 3.04 7.99 12.12; Si59 -0.09 8.58 12.41; Si69 2.16 9.37 12.82; N70 2.93 10.84 13.30; N72 0.89 8.77 13.87; Ti106 0.76 8.55 15.68; Br107 -0.61 6.53 16.05; Br108 2.92 7.16 15.74; Br109 1.93 10.15 17.07; Br110 -1.34 9.95 15.91"}, "reactions": [{"sort": "exchange of its Br with the face's N–H", "equation": "N–H* + TiBr₄ → N–TiBr₃* + HBr", "reacting_bonds": {"where_the_path's_search_began": "at an NH bonded to two Si, with the proton brought to an NH₂ bonded to one Si", "bonds_to_form": ["Ti106–N72"], "bonds_to_break": ["N72–H90", "Ti106–Br107"], "pairs_that_the_search_drew_together": ["H90–Br107", "H90–N97"]}, "outcome": "Two saddles were found on the path.", "doubts": ["Some of these results are doubtful; see the notes after them."], "values": [{"quantity": "barrier, from the bound molecule to the highest later saddle", "eV": {"r²SCAN+rVV10": 0.82, "HSE06-D3(BJ)": 0.86, "optB88-vdW": 0.76, "rev-vdW-DF2": 0.73, "ωB97M-V": 0.91}, "agreement": "The slab's 5 methods with dispersion span 0.18 eV, or 22% of r²SCAN+rVV10's value."}, {"quantity": "energy of the highest later saddle, from the reactants apart", "eV": {"r²SCAN+rVV10": -0.96, "HSE06-D3(BJ)": -1.4, "optB88-vdW": -0.99, "rev-vdW-DF2": -0.83, "ωB97M-V": -1.04}, "agreement": "The slab's 5 methods with dispersion agree on the sign, and span 0.57 eV, or 59% of r²SCAN+rVV10's value."}, {"quantity": "energy of an earlier saddle, which the molecule crosses as it binds, from the reactants apart", "eV": {"r²SCAN+rVV10": -0.49, "HSE06-D3(BJ)": -0.82, "optB88-vdW": -0.59, "rev-vdW-DF2": -0.44, "ωB97M-V": -0.46}, "agreement": "The slab's 5 methods with dispersion agree on the sign, and span 0.38 eV, or 78% of r²SCAN+rVV10's value."}, {"quantity": "reaction energy with all the products on the surface, from the reactants apart", "eV": {"r²SCAN+rVV10": -1.1, "HSE06-D3(BJ)": -1.57, "optB88-vdW": -1.14, "rev-vdW-DF2": -0.97, "ωB97M-V": -1.18}, "agreement": "The slab's 5 methods with dispersion agree on the sign, and span 0.60 eV, or 55% of r²SCAN+rVV10's value."}, {"quantity": "reaction energy with the by-product in the gas, from the reactants apart", "eV": {"r²SCAN+rVV10": -0.32, "HSE06-D3(BJ)": -0.68, "optB88-vdW": -0.4, "rev-vdW-DF2": -0.25, "ωB97M-V": -0.53}, "agreement": "The slab's 5 methods with dispersion agree on the sign, and span 0.43 eV, or 134% of r²SCAN+rVV10's value."}, {"quantity": "desorption energy of the by-product, which includes the surface's relaxation afterwards, with no barrier searched for", "eV": {"r²SCAN+rVV10": 0.78, "HSE06-D3(BJ)": 0.89, "optB88-vdW": 0.75, "rev-vdW-DF2": 0.72, "ωB97M-V": 0.65}, "agreement": "The slab's 5 methods with dispersion agree on the sign, and span 0.24 eV, or 31% of r²SCAN+rVV10's value."}], "states": [{"state": "the path's start", "is": "a minimum", "energy_eV": -1.24, "lengths_Å": {"Ti106–N72": 2.09, "N72–H90": 1.03, "Ti106–Br107": 2.34, "H90–Br107": 3.29, "H90–N97": 2.38}, "bonded_neighbours_Å": {"N72": "H90 1.03, Si69 1.84, Si59 1.84, Ti106 2.09", "H90": "N72 1.03", "N97": "H98 1.01, H99 1.02, Si63 1.73", "Ti106": "N72 2.09, Br107 2.34, Br109 2.39, Br110 2.48, Br108 2.48", "Br107": "Ti106 2.34"}, "bader_charges_e": {"N72": -1.9, "H90": 0.42, "N97": -1.56, "Ti106": 1.96, "Br107": -0.48, "sum over the atoms from the gas": -0.19}, "gap_eV": {"r²SCAN+rVV10": 1.45, "HSE06-D3(BJ)": 2.5}, "dipole_e_Å": -0.48}, {"state": "saddle 1", "is": "a saddle", "energy_eV": -0.49, "lengths_Å": {"Ti106–N72": 1.97, "N72–H90": 1.41, "Ti106–Br107": 2.37, "H90–Br107": 3.29, "H90–N97": 1.41}, "angles_deg": {"H90–N72–Ti106": 100, "Br107–Ti106–N72": 108}, "imaginary_wavenumber_per_cm": 1532, "bonded_neighbours_Å": {"N72": "Si59 1.83, Si69 1.84, Ti106 1.97", "H90": "none", "N97": "H98 1.02, H99 1.02, Si63 1.85", "Ti106": "N72 1.97, Br107 2.37, Br109 2.41, Br110 2.51, Br108 2.53", "Br107": "Ti106 2.37"}, "bader_charges_e": {"N72": -1.98, "H90": 0.48, "N97": -1.45, "Ti106": 1.98, "Br107": -0.52}, "gap_eV": {"r²SCAN+rVV10": 1.75, "HSE06-D3(BJ)": 2.82}, "dipole_e_Å": -0.68}, {"state": "intermediate 1", "is": "a minimum", "energy_eV": -1.78, "lengths_Å": {"Ti106–N72": 1.83, "N72–H90": 3.29, "Ti106–Br107": 2.47, "H90–Br107": 2.45, "H90–N97": 1.03}, "bonded_neighbours_Å": {"N72": "Si69 1.76, Si59 1.77, Ti106 1.83", "H90": "N97 1.03", "N97": "H90 1.03, H98 1.03, H99 1.03, Si63 1.85", "Ti106": "N72 1.83, Br109 2.42, Br107 2.47, Br110 2.54, Br108 2.56", "Br107": "Ti106 2.47"}, "bader_charges_e": {"N72": -1.99, "H90": 0.45, "N97": -1.41, "Ti106": 1.99, "Br107": -0.61}, "gap_eV": {"r²SCAN+rVV10": 2.15, "HSE06-D3(BJ)": 3.28}, "dipole_e_Å": -0.86}, {"state": "saddle 2", "is": "a saddle", "energy_eV": -0.96, "lengths_Å": {"Ti106–N72": 1.83, "N72–H90": 3.49, "Ti106–Br107": 4.54, "H90–Br107": 3.06, "H90–N97": 1.03}, "angles_deg": {"H90–N72–Ti106": 86, "Br107–Ti106–N72": 91}, "imaginary_wavenumber_per_cm": 24, "bonded_neighbours_Å": {"N72": "Si69 1.78, Si59 1.80, Ti106 1.83", "H90": "N97 1.03", "N97": "H99 1.02, H90 1.03, H98 1.05, Si63 1.88", "Ti106": "N72 1.83, Br108 2.35, Br109 2.36, Br110 2.37", "Br107": "none"}, "bader_charges_e": {"N72": -1.99, "H90": 0.46, "N97": -1.38, "Ti106": 1.95, "Br107": -0.76}, "gap_eV": {"r²SCAN+rVV10": 1.76, "HSE06-D3(BJ)": 2.65}, "dipole_e_Å": -0.79}, {"state": "the path's end", "is": "a minimum", "energy_eV": -1.1, "lengths_Å": {"Ti106–N72": 1.81, "N72–H90": 3.31, "Ti106–Br107": 5.41, "H90–Br107": 4.42, "H90–N97": 1.03}, "bonded_neighbours_Å": {"N72": "Si69 1.78, Si59 1.79, Ti106 1.81", "H90": "N97 1.03", "N97": "H99 1.02, H90 1.03, H98 1.04, Si63 1.88", "Ti106": "N72 1.81, Br109 2.34, Br108 2.35, Br110 2.39", "Br107": "none"}, "bader_charges_e": {"N72": -1.98, "H90": 0.45, "N97": -1.36, "Ti106": 1.94, "Br107": -0.75}, "gap_eV": {"r²SCAN+rVV10": 1.66, "HSE06-D3(BJ)": 2.52}, "dipole_e_Å": -0.8}, {"state": "the surface after the step", "is": "a minimum", "lengths_Å": {"Ti106–N72": 1.79}, "bonded_neighbours_Å": {"N72": "Ti106 1.79, Si69 1.80, Si59 1.81", "N97": "H99 1.01, H98 1.01, Si63 1.71", "Ti106": "N72 1.79, Br109 2.35, Br108 2.37, Br110 2.40"}, "bader_charges_e": {"N72": -1.93, "N97": -1.59, "Ti106": 1.94}, "gap_eV": {"r²SCAN+rVV10": 1.63, "HSE06-D3(BJ)": 2.7}, "band_edges_from_the_vacuum_eV": {"r²SCAN+rVV10": {"highest_filled": -5.51, "lowest_empty": -3.88}, "HSE06-D3(BJ)": {"highest_filled": -6.13, "lowest_empty": -3.43}}, "dipole_e_Å": -0.15}, {"state": "the leaving gas", "is": "a molecule of HBr", "lengths_Å": {"H90–Br107": 1.42}, "bonded_neighbours_Å": {"H90": "Br107 1.42", "Br107": "H90 1.42"}, "bader_charges_e": {"H90": 0.13, "Br107": -0.13}, "homo_lumo_gap_eV": {"r²SCAN+rVV10": 6.8, "HSE06-D3(BJ)": 7.32}}], "positions_Å": {"saddle 2": "Si59 -0.09 8.58 12.42; Si63 1.41 4.20 12.27; Si69 2.18 9.37 12.81; N72 0.92 8.76 13.91; H90 0.50 5.32 14.31; N97 1.33 4.77 14.05; H98 1.28 3.89 14.61; H99 2.14 5.31 14.37; Ti106 0.79 8.84 15.73; Br107 -2.17 5.40 15.81; Br108 1.04 6.73 16.73; Br109 2.61 10.01 16.67; Br110 -1.30 9.86 16.22", "the surface after the step": "Si59 -0.11 8.57 12.36; Si63 1.47 4.26 12.40; Si69 2.16 9.37 12.79; N72 0.87 8.75 13.88; N97 1.66 4.97 13.95; H98 1.45 4.40 14.75; H99 1.37 5.92 14.09; Ti106 0.43 8.76 15.62; Br108 -0.59 6.68 16.11; Br109 2.39 9.16 16.85; Br110 -1.25 10.42 16.03"}, "notes_on_the_results": {"doubts": ["The bound molecule, or a like form of it, lies on its path, past a saddle at -0.49 eV in r²SCAN+rVV10. That saddle counts in the rate from the gas and in desorption, though another way in might be lower. The top that is given is the highest after it, and its vibrations are estimated.", "At its path's end the HBr has given its proton to another atom, so its desorption energy includes its forming again.", "At saddle 2 none of the step's own bonds is clearly forming or breaking: each is either well beyond a bond's length or little changed by the unstable mode, in which Br107 moves most. So it's either a very loose saddle or that of another motion on the way, such as a group's turning. Values that rest on it are this path's, and a better path may lie lower."]}}], "rates": {"about": "Rates are by transition-state theory, from each named method's energies on r²SCAN+rVV10's structures, with a value for each temperature. The spread is the range of the methods' logarithms. rev-vdW-DF2 and optB88-vdW are close kin, so their agreement shows little. Gases are ideal, with their translation, rigid rotation, symmetry number and spin. Calculated vibrations are r²SCAN+rVV10's harmonic ones, of the whole molecule and of the surface's light atoms that it engages. A small imaginary one counts as real, and any under 50 cm⁻¹ is raised to that. Estimated vibrations come from a rule of ours, which turns a gas's rigid motions into soft vibrations and is fitted to calculated ones, so their prefactors are only typical ones. On 919 calculated states, most of them outside that fit, it misses the free energy's thermal part by 12% on average (about 13-fold in a rate at 280 °C), and by far more with bulky ligands, so it's shifted to match a like calculated state where there is one. Every site is taken to cover 0.2 nm², to match the calculated one, to ignore its neighbours and to trap each molecule that strikes it while it's empty. Desorption follows from that by detailed balance. Where an earlier saddle lies between the gas and the bound molecule, desorption has to cross that too. “At once” marks a constant over kT/h, about 10¹³ s⁻¹, where this theory fails and no spread is given. A reaction's rate is how fast an unreacted site is converted for good, if that were its only reaction. A product can fall back until its by-product leaves, or until a further step uses it up, which is assumed to take a second. Only the time that a site spends unreacted is counted, so a rate can exceed that step's. The rate includes the wait for a molecule, so it can't exceed the collisions, and methods that all reach that limit may still differ on the barrier. Tunnelling, other conformers and a weakly bound molecule's free gliding are left out, so the spread isn't the whole error. These are single steps on an ideal face, and not rates of growth.", "celsius": [150, 250, 350, 450], "gas_pressure_Pa": 10, "log10_collisions_with_a_site_per_second": [4.1, 4.1, 4.0, 4.0], "the_whole_molecule": {"vibrations": "calculated", "entropy_of_adsorption_J_per_mol_K_at_250_C_and_1_bar": -189, "desorption": {"log10_prefactor_per_second_at_250_C": 15.1, "arrhenius_activation_energy_eV_at_250_C": {"r²SCAN+rVV10": 1.4}, "log10_rate_constant_per_second": {"r²SCAN+rVV10": [-1.9, 1.6, 3.6, 5.0], "rev-vdW-DF2": [0.6, 3.3, 5.0, 6.1], "optB88-vdW": [-1.5, 2.1, 4.4, 5.8], "HSE06-D3(BJ)": [-7.6, -2.7, 0.5, 2.9], "ωB97M-V": [-3.9, -0.2, 2.0, 3.6], "spread": [8.2, 6.0, 4.5, 3.2]}}, "log10_share_of_sites_taken_if_it_did_not_react": {"r²SCAN+rVV10": [0.0, 0.0, -0.5, -2.2], "rev-vdW-DF2": [0.0, -0.3, -2.2, -3.8], "optB88-vdW": [0.0, 0.0, -0.7, -2.4], "HSE06-D3(BJ)": [0.0, 0.0, 0.0, 0.0], "ωB97M-V": [0.0, 0.0, 0.0, -1.1], "spread": [0.0, 0.3, 2.2, 3.8]}}, "reactions": [{"equation": "N–H* + TiBr₄ → N–TiBr₃* + HBr", "vibrations": "calculated and estimated", "over_its_transition_state_from_the_bound_molecule": {"log10_prefactor_per_second_at_250_C": 13.5, "arrhenius_activation_energy_eV_at_250_C": {"r²SCAN+rVV10": 0.87, "rev-vdW-DF2": 0.78, "optB88-vdW": 0.8, "HSE06-D3(BJ)": 0.91, "ωB97M-V": 0.95}, "log10_rate_constant_per_second": {"r²SCAN+rVV10": [3.2, 5.1, 6.5, 7.5], "rev-vdW-DF2": [4.3, 6.0, 7.2, 8.1], "optB88-vdW": [3.9, 5.7, 7.0, 7.9], "HSE06-D3(BJ)": [2.7, 4.7, 6.1, 7.2], "ωB97M-V": [2.1, 4.3, 5.8, 6.9], "spread": [2.2, 1.7, 1.4, 1.2]}}, "log10_reverse_rate_constant_per_second": {"r²SCAN+rVV10": [11.0, 11.4, 11.6, 11.8], "rev-vdW-DF2": [10.9, 11.3, 11.6, 11.8], "optB88-vdW": [10.8, 11.2, 11.5, 11.7], "HSE06-D3(BJ)": [10.6, 11.1, 11.4, 11.6], "ωB97M-V": [11.0, 11.4, 11.6, 11.8], "spread": [0.4, 0.3, 0.2, 0.2]}, "desorption_of_its_by_product": {"log10_prefactor_per_second_at_250_C": 16.2, "arrhenius_activation_energy_eV_at_250_C": {"r²SCAN+rVV10": 0.57, "rev-vdW-DF2": 0.51, "optB88-vdW": 0.53, "HSE06-D3(BJ)": 0.68, "ωB97M-V": 0.44}, "log10_rate_constant_per_second": {"r²SCAN+rVV10": [9.4, 10.7, 11.6, 12.2], "rev-vdW-DF2": [10.1, 11.3, 12.1, 12.6], "optB88-vdW": [9.8, 11.0, 11.8, 12.4], "HSE06-D3(BJ)": [8.1, 9.7, 10.7, 11.4], "ωB97M-V": [11.0, 12.0, 12.6, 13.1], "spread": [2.9, 2.3, 1.9, 1.7]}}, "log10_chance_that_a_colliding_molecule_reacts_before_it_leaves": {"r²SCAN+rVV10": [0.0, -0.3, -0.8, -1.3], "rev-vdW-DF2": [-0.1, -0.7, -1.2, -1.7], "optB88-vdW": [0.0, 0.0, -0.3, -0.7], "HSE06-D3(BJ)": [0.0, 0.0, 0.0, 0.0], "ωB97M-V": [-0.1, -0.5, -1.1, -1.5], "spread": [0.1, 0.7, 1.2, 1.7]}, "log10_rate_per_site_per_second": {"r²SCAN+rVV10": [1.6, 3.7, 3.2, 2.7], "rev-vdW-DF2": [3.3, 3.4, 2.8, 2.4], "optB88-vdW": [2.8, 4.0, 3.8, 3.3], "HSE06-D3(BJ)": [0.2, 3.3, 4.0, 4.0], "ωB97M-V": [1.8, 3.5, 3.0, 2.5], "spread": [3.1, 0.7, 1.2, 1.6]}}]}, "notes_on_the_results": {"doubts": ["One of the face's protons moved to, or well towards, another atom under the bound molecule. The binding includes that, and no barrier to it was searched for."]}, "run_times": ["placing of the adsorbate's starts, by geometry alone: 3 s on 4 vCPUs (Intel Xeon).", "relaxations with a learned potential, and not DFT, 2 runs (110 atoms): 1 to 31 s each on one shared H100.", "anneals by molecular dynamics, and relaxations with a learned potential, and not DFT, 2 runs (108 to 110 atoms): 49 to 50 s each on one shared H100.", "search for poses with the learned potential PET-MAD-S 1.6.0 and D3 (110 atoms): 1,357 s on 16 vCPUs (Intel Xeon).", "r²SCAN+rVV10 relaxation, with the learned potential PET-MAD choosing the steps, 12 runs (105 to 110 atoms): 27 to 215 s each on 16 vCPUs (AMD EPYC, Intel Xeon).", "r²SCAN+rVV10 single point, with a search for lower electronic states, 12 runs (105 to 110 atoms): 36 to 230 s each on 16 vCPUs (AMD EPYC, Intel Xeon).", "r²SCAN+rVV10 relaxation of a molecule in the DFT code, with the learned potential PET-MAD choosing the steps, 2 runs (2 to 5 atoms): 18 to 55 s each on 8 vCPUs (AMD EPYC, Intel Xeon).", "r²SCAN+rVV10 single point of a molecule in the DFT code, with a search for lower electronic states, 2 runs (2 to 5 atoms): 23 to 66 s each on 8 vCPUs (AMD EPYC, Intel Xeon).", "search for the step's paths with the learned potential PET-MAD and D3(BJ) (110 atoms): 6,546 s on 16 vCPUs (AMD EPYC).", "first guesses at the step's saddles with the learned potential PET-MAD and D3(BJ) (110 atoms): 803 s on 16 vCPUs (AMD EPYC).", "searches for saddles and their ends with a learned potential, and not DFT, 3 runs (110 atoms): 25 to 172 s each on one shared H100.", "turning groups about their bonds, with no energies: 2 s on 4 vCPUs (Intel Xeon).", "checks of the proposed structures with the learned potential PET-MAD and D3(BJ) (110 atoms): 308 s on 8 vCPUs (Intel Xeon).", "r²SCAN+rVV10 search for saddles and their ends in the DFT code, with the learned potential PET-MAD choosing the steps (110 atoms): 3,279 s on 32 vCPUs (Intel Xeon).", "rev-vdW-DF2 single point of a molecule in the DFT code, with a search for lower electronic states, 2 runs (2 to 5 atoms): 23 to 63 s each on 8 vCPUs (AMD EPYC, Intel Xeon).", "optB88-vdW single point of a molecule in the DFT code, with a search for lower electronic states, 2 runs (2 to 5 atoms): 25 to 64 s each on 8 vCPUs (AMD EPYC, Intel Xeon).", "HSE06-D3(BJ) single point of a molecule in the DFT code, with a search for lower electronic states (5 atoms): 12 s on 16 vCPUs (AMD EPYC).", "ωB97M-V single point of a molecule in the DFT code, with a search for lower electronic states (5 atoms): 32 s on 16 vCPUs (AMD EPYC).", "HSE06-D3(BJ) single point of a molecule in the DFT code, with a search for lower electronic states (2 atoms): 73 s on 8 vCPUs (Intel Xeon).", "ωB97M-V single point of a molecule in the DFT code, with a search for lower electronic states (2 atoms): 133 s on 8 vCPUs (Intel Xeon).", "rev-vdW-DF2 single point, with a search for lower electronic states, 2 runs (105 to 110 atoms): 24 to 59 s each on 16 vCPUs (AMD EPYC, Intel Xeon).", "optB88-vdW single point, with a search for lower electronic states, 2 runs (105 to 110 atoms): 23 to 43 s each on 16 vCPUs (AMD EPYC).", "HSE06-D3(BJ) single point, with a search for lower electronic states (105 atoms): 13 s on one H200.", "ωB97M-V single point, with a search for lower electronic states (105 atoms): 25 s on one H200.", "rev-vdW-DF2 single points on 6 structures in the DFT code, with a search for lower electronic states (110 atoms): 433 s on 16 vCPUs (Intel Xeon).", "optB88-vdW single points on 6 structures in the DFT code, with a search for lower electronic states (110 atoms): 286 s on 16 vCPUs (AMD EPYC).", "HSE06-D3(BJ) single points on 6 structures in the DFT code, with a search for lower electronic states (110 atoms): 724 s on 16 vCPUs (AMD EPYC).", "ωB97M-V single points on 6 structures in the DFT code, with a search for lower electronic states (110 atoms): 6,729 s on 16 vCPUs (Intel Xeon).", "r²SCAN+rVV10 force constants by finite differences in the DFT code, 6 runs (105 to 110 atoms): 76 to 588 s each on 16 vCPUs (AMD EPYC, Intel Xeon).", "r²SCAN+rVV10 force constants by finite differences in the DFT code, 2 runs (2 to 5 atoms): 64 to 84 s each on 8 vCPUs (AMD EPYC, Intel Xeon).", "HSE06-D3(BJ) single point, with a search for lower electronic states (110 atoms): 161 s on 16 vCPUs (AMD EPYC).", "ωB97M-V single point, with a search for lower electronic states (110 atoms): 505 s on 16 vCPUs (Intel Xeon)."]}